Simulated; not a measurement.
{"reaction": "Ni(dmae)2 → Ni(dmae) + dmae", "what": "Loss of dmae from bis(2-dimethylaminoethoxo)nickel as a radical, in the gas", "ligands": {"dmae": "2-dimethylaminoethoxo"}, "about": "Each species is calculated as one uncharged molecule in vacuum, in its lowest form found, whatever its form in a real solid, liquid or vapour. Molecules are chosen to fill series, and some have never been made.", "series": ["Loss of dmae from M(dmae)2 as a radical, in the gas", "Loss of X from NiX2 as a radical, in the gas"], "method": {"program": "The DFT code, in Gaussian basis sets, with all electrons and scalar relativity (X2C).", "structures": "Shapes, conformers and spins were searched with the learned potential OrbMol-v2. The lowest few of each spin were then relaxed in PBE0-D3(BJ), which also gave the harmonic vibrations. That used x2c-TZVPPall on C and H, and the energies' basis on other atoms.", "energies": "Single points on those structures, each with a search for lower electronic states, in x2c-TZVPPall (quadruple zeta from K on) with added diffuse functions, and with no counterpoise correction. Open shells are unrestricted, and so is a singlet where that lowers it. Each species has the spin that is lowest in ωB97M-V, which is the main method. ωB97M(2) is a double hybrid. Its second-order term can fail badly for a partly filled d shell, above all in the first row.", "CCSD(T)": "On restricted Hartree–Fock orbitals, in x2c-TZVPPall, plus MP2's change on going to x2c-QZVPPall with added diffuse functions. Hf to Hg instead have cc-pwCVTZ-PP and cc-pwCVQZ-PP, with core potentials. The valence is correlated, with any shells just under it, and the rest is frozen. It isn't extrapolated to a complete basis.", "thermal_terms": "An ideal gas at 1 bar, of rigid rotors with PBE0-D3(BJ)'s unscaled harmonic vibrations. The entropy of modes under about 100 cm⁻¹ is damped by Grimme's formula. Only one conformer counts, so entropies and free energies of floppy molecules are rough. All the methods share these terms, and the spin–orbit shift.", "charges_and_bond_orders": "Intrinsic charges and spin populations come from the DFT code's own form of intrinsic atomic orbitals, and bond orders are Wiberg–Mayer indices in similar orbitals.", "spin_orbit_coupling": "Only degenerate radicals' first-order lowering is counted, from their PBE0 orbitals, or for a free atom from the DFT code's built-in PBE atom."}, "check_against_measurements": "This reaction counts as unchecked, as the check had too few cases like it. On 30 measured transition metals' bond enthalpies (nearly all to F, Cl or methyl, and none of them to Zr or Hf), ωB97M-V is off by a mean of 18 kJ/mol (4.8%), and passes the marks that were set beforehand.", "check_of_the_search": "Of 139 random reactions that were searched again, with 2.5 times the effort and other random starts, 0 of 263 species and 2 of 32 saddles came out over 4 kJ/mol lower. The largest fall in a barrier was 41 kJ/mol (13%). The reaction enthalpies moved by a mean of 0.1 kJ/mol (0.04%). That leaves out 1 whose repeat hadn't ended.", "doubts": ["Some of these results are doubtful; see the notes after them."], "products_less_reactants": {"enthalpy_at_298_K_kJ_per_mol": {"ωB97M-V": 434.5, "PBE0-D3(BJ)": 408.2, "r²SCAN-D4": 428.8, "ωB97M(2)": 469.2, "CCSD(T)": 483.6}, "agreement": "The 5 values agree on its sign. They span 75 kJ/mol, or 17% of ωB97M-V's.", "its_parts_kJ_per_mol": {"ωB97M-V electronic energy": 450.0, "spin–orbit shift": 0.0, "PBE0-D3(BJ) zero-point energy": -19.3, "heating to 298 K": 3.8}, "PBE0-D3(BJ)_entropy_at_298_K_J_per_mol_K": 244, "ωB97M-V_Gibbs_energy_at_1_bar_kJ_per_mol": {"298 K": 362, "500 K": 311, "700 K": 261}, "D3(BJ)_dispersion's_part_of_PBE0's_value_kJ_per_mol": 21.4}, "the_broken_bond_in_PBE0-D3(BJ)": {"ligand": "dmae", "binds": "by 2 of its 2 possible donor atoms", "distances_Å": {"Ni–O": 1.837, "Ni–N": 1.954}, "sum_of_those_bonds'_orders": 0.8, "ligand's_intrinsic_charge_e": -0.48, "ligand's_Bader_charge_e": -0.5, "electronic_energy_to_part_the_unrelaxed_fragments_kJ_per_mol": 476, "their_relaxation_afterwards_kJ_per_mol": {"the rest": -14, "the ligand": -37}}, "ceilings_on_the_rate": {"method": "A rough ceiling, as no path was searched: the equilibrium constant, times the rate at which the two products would rejoin if every collision of hard spheres 5 Å across did so, and at most kT/h. A barrier to rejoining, a change of spin or the need to line up makes the real rate lower, perhaps by powers of ten. It's the forward rate alone, in the high-pressure limit, so a small molecule at a reactor's pressure can be far slower, and a surface far faster. The rates aren't checked against measurements, and an error of 10 kJ/mol changes one 8-fold at 300 °C. The methods share their entropies, whose error can be tenfold too, and isn't in the spread.", "200 °C": {"log10_of_the_rate_per_s": {"ωB97M-V": -25.4, "PBE0-D3(BJ)": -22.5, "r²SCAN-D4": -24.7, "ωB97M(2)": -29.2, "CCSD(T)": -30.8}, "spread_across_methods_in_powers_of_ten": 8.3, "in_ωB97M-V": {"set_by": "the products' parting", "ΔH_kJ_per_mol": 434, "log10_of_the_prefactor_of_exp(−ΔH/RT)_per_s": 22.5}}, "300 °C": {"log10_of_the_rate_per_s": {"ωB97M-V": -17.0, "PBE0-D3(BJ)": -14.6, "r²SCAN-D4": -16.5, "ωB97M(2)": -20.2, "CCSD(T)": -21.5}, "spread_across_methods_in_powers_of_ten": 6.9, "in_ωB97M-V": {"set_by": "the products' parting", "ΔH_kJ_per_mol": 433, "log10_of_the_prefactor_of_exp(−ΔH/RT)_per_s": 22.4}}, "400 °C": {"log10_of_the_rate_per_s": {"ωB97M-V": -11.2, "PBE0-D3(BJ)": -9.1, "r²SCAN-D4": -10.7, "ωB97M(2)": -13.9, "CCSD(T)": -15.0}, "spread_across_methods_in_powers_of_ten": 5.9, "in_ωB97M-V": {"set_by": "the products' parting", "ΔH_kJ_per_mol": 432, "log10_of_the_prefactor_of_exp(−ΔH/RT)_per_s": 22.4}}}, "species": [{"species": "Ni(dmae)2", "name": "bis(2-dimethylaminoethoxo)nickel", "formula": "C8H20N2NiO2", "spin": "singlet", "⟨S²⟩_in_ωB97M-V": 0.013, "spins_tried": ["singlet", "triplet"], "electronic_energies_of_other_low_spins_over_this_one_kJ_per_mol": {"triplet": {"ωB97M-V": 15.0, "PBE0-D3(BJ)": 6.6, "r²SCAN-D4": 20.8, "ωB97M(2)": 66.8}}, "starts_relaxed": {"by the learned potential": 66, "by DFT, until clearly higher": 3}, "in_PBE0-D3(BJ)": {"bonds_to_the_centre": [{"ligand": "dmae", "count": 2, "binds": "by 2 of its 2 possible donor atoms", "distances_Å": {"Ni–O": 1.837, "Ni–N": 1.954}, "sum_of_those_bonds'_orders": 0.8, "ligand's_intrinsic_charge_e": -0.48}], "angles_degrees": {"N–Ni–N": [179], "N–Ni–O": [88, 92], "O–Ni–O": [178]}, "centre's_charge_e": {"intrinsic": 0.96, "Bader": 1.0}, "dipole_moment_D": 0.19, "highest_filled_level_eV": -5.25, "orbital_gap_eV": 5.05, "zero_point_energy_kJ_per_mol": 766.5, "entropy_at_298_K_J_per_mol_K": 491, "strongest_harmonic_infrared_bands_[cm⁻¹,km/mol]": [[568, 74], [1148, 307], [2908, 240], [2985, 155], [3017, 444]], "atoms_Å": "Ni 0.000 0.000 0.000; O 1.047 -0.469 -1.434; C 2.390 -0.484 -1.112; C 2.541 -0.955 0.320; N 1.568 -0.210 1.147; C 1.269 -0.922 2.389; C 2.058 1.133 1.468; H 2.862 0.510 -1.228; H 2.953 -1.163 -1.770; H 2.260 -2.009 0.372; H 3.556 -0.842 0.724; H 0.488 -0.382 2.920; H 2.170 -1.005 3.010; H 0.905 -1.921 2.153; H 2.305 1.667 0.552; H 1.270 1.670 1.993; H 2.953 1.073 2.099; O -1.028 0.540 1.422; C -2.237 1.073 1.017; C -2.706 0.330 -0.217; N -1.563 0.235 -1.149; C -1.374 1.484 -1.892; C -1.738 -0.865 -2.097; H -3.001 0.976 1.802; H -2.166 2.155 0.796; H -2.968 -0.690 0.068; H -3.571 0.790 -0.714; H -2.235 1.675 -2.545; H -0.468 1.395 -2.489; H -1.264 2.316 -1.198; H -0.838 -0.950 -2.702; H -1.878 -1.795 -1.547; H -2.614 -0.688 -2.733"}}, {"species": "Ni(dmae)", "name": "(2-dimethylaminoethoxo)nickel", "formula": "C4H10NNiO", "spin": "doublet", "⟨S²⟩_in_ωB97M-V": 0.795, "spins_tried": ["doublet", "quartet"], "starts_relaxed": {"by the learned potential": 30, "by DFT, until clearly higher": 2}, "in_PBE0-D3(BJ)": {"bonds_to_the_centre": [{"ligand": "dmae", "count": 1, "binds": "by 2 of its 2 possible donor atoms", "distances_Å": {"Ni–O": 1.838, "Ni–N": 2.0}, "sum_of_those_bonds'_orders": 0.81, "ligand's_intrinsic_charge_e": -0.58}], "angles_degrees": {"N–Ni–O": [95]}, "centre's_charge_e": {"intrinsic": 0.58, "Bader": 0.57}, "centre's_intrinsic_spin_population": 0.89, "dipole_moment_D": 5.02, "highest_filled_level_eV": -4.77, "orbital_gap_eV": 3.35, "zero_point_energy_kJ_per_mol": 378.9, "entropy_at_298_K_J_per_mol_K": 380, "strongest_harmonic_infrared_bands_[cm⁻¹,km/mol]": [[1137, 120], [2897, 117], [2958, 86], [2993, 62], [3005, 146]], "atoms_Å": "Ni 0.000 0.000 0.000; O 0.141 0.674 -1.705; C 1.237 0.057 -2.267; C 2.284 -0.330 -1.218; N 1.676 -1.087 -0.096; C 1.375 -2.459 -0.506; C 2.572 -1.104 1.055; H 1.749 0.719 -2.985; H 0.959 -0.847 -2.843; H 3.106 -0.915 -1.657; H 2.697 0.586 -0.790; H 2.295 -2.990 -0.786; H 0.897 -2.991 0.315; H 0.699 -2.449 -1.358; H 3.522 -1.597 0.810; H 2.777 -0.083 1.374; H 2.104 -1.644 1.879"}}, {"species": "dmae", "name": "2-dimethylaminoethoxyl radical", "formula": "C4H10NO", "smiles": "CN(C)CC[O]", "spin": "doublet", "⟨S²⟩_in_ωB97M-V": 0.758}], "notes_on_the_results": {"doubts": ["ωB97M-V's reaction energy is 49 kJ/mol below CCSD(T)'s 499 (both electronic), so the main value is unsure.", "In ωB97M-V the triplet of Ni(dmae)2 is only 15 kJ/mol higher, which is too little to be sure of its spin.", "The DFT code warned of Ni(dmae) in CCSD(T) (large singles), so that method's value is less sure."]}, "run_times": ["search over shapes, conformers and spins, with the learned potential OrbMol-v2, 3 runs (16 to 33 atoms): 58 to 663 s each on 4 vCPUs (AMD EPYC).", "PBE0-D3(BJ) relaxations and vibrations, in the DFT code (33 atoms): 2,010 s on 16 vCPUs (AMD EPYC).", "single points in four functionals, with PBE0's charges and bond orders, in the DFT code, 2 runs (33 atoms): 618 to 683 s each on 16 vCPUs (AMD EPYC).", "PBE0-D3(BJ) relaxations and vibrations, in the DFT code (17 atoms): 476 s on 8 vCPUs (AMD EPYC).", "single points in four functionals, with PBE0's charges and bond orders, in the DFT code (17 atoms): 458 s on 8 vCPUs (AMD EPYC).", "PBE0-D3(BJ) relaxations and vibrations, in the DFT code (16 atoms): 90 s on 4 vCPUs (AMD EPYC).", "single points in four functionals, with PBE0's charges and bond orders, in the DFT code (16 atoms): 119 s on 4 vCPUs (AMD EPYC).", "CCSD(T) in a triple-zeta basis, and MP2 in a quadruple-zeta one, in the DFT code (33 atoms): 102 s on one H200.", "CCSD(T) in a triple-zeta basis, and MP2 in a quadruple-zeta one, in the DFT code, in which at least one calculation stopped for want of memory (17 atoms): 403 s on 16 vCPUs (AMD EPYC).", "CCSD(T) in a triple-zeta basis, and MP2 in a quadruple-zeta one, in the DFT code (17 atoms): 1,394 s on 32 vCPUs (AMD EPYC).", "CCSD(T) in a triple-zeta basis, and MP2 in a quadruple-zeta one, in the DFT code (16 atoms): 837 s on 16 vCPUs (AMD EPYC).", "PBE0-D3(BJ) single points of the two unrelaxed fragments, in the DFT code (17 atoms): 27 s on 8 vCPUs (AMD EPYC)."]}